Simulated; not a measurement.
{"property": "core-level binding energies and their shifts (XPS)", "surface": "bare Pt(111)", "species": "iPrOH (isopropanol), adsorbed whole. Its O is bonded to 1 Pt of the surface.", "structure_from": "r²SCAN+rVV10 in our DFT code relaxed it, after a search with a learned potential. It's the lowest structure found in which the adsorbate stays whole, and its reactions, which may lead lower, weren't searched for. In that functional it lies at -0.91 eV from the clean slab and the free adsorbate.", "series": ["Core levels after adsorption of water and the alcohols, ROH, on bare Pt(111), changing the group R", "Core levels after adsorption of iPrOH on the close-packed faces of bare metals, changing the metal"], "slab": "The slab was cut from the bulk crystal, with 4 atomic layers. The lowest 2 are held at the bulk's places. Here its cell has 64 Pt, 3 C, O and 8 H in all, on 1.07 nm², which makes 0.94 of the added species per nm².", "definition": "A binding energy is the energy that takes one electron out of that atom's core shell, with the other electrons relaxed and the nuclei held, as in the main line of an X-ray photoelectron spectrum (XPS). It counts from the Fermi level. For a shift from a gas, the clean face's work function is added. A shift is this line less the other, so that a positive one is a higher binding energy. Its initial-state part is the change in the depth of the shell's Kohn–Sham level without a hole, and its final-state part is the rest, which is negative where the hole is better screened. Satellites, multiplets and vibrations are left out.", "method": "Plane-wave PAW DFT in VASP 6.6.1, in r²SCAN, RPBE and PBEsol, all on that one structure, with a cutoff of 450 eV, real-space projectors, Gaussian smearing of 0.15 eV, a Γ-centred 3×3 mesh, and the Coulomb kernel cut off across the vacuum. The PAW files are Pt, C, O and H. Each energy is the difference of two self-consistent total energies, with and without the hole (ΔSCF). The hole is spherical and has no spin, and the rest of the core is frozen. The runs have no spin. The electron goes to the Fermi level. Our own classical correction, for a charge and its mirror image with the calculated dipole, takes out the repulsion of the hole's periodic images. Charges are Bader's, from critic2, and count the hole's own. They're only a rough guide to a shift, since a hole makes its atom's basin swell, and the border between two atoms of one element moves easily. So a species' gain of Bader electrons overstates what the hole draws from the slab, most of all where its atom is bonded to the surface. A bond here is a distance within about 0.4 Å of the sum of two covalent radii.", "scale": "The calculation gives only differences, so each functional is made to match one measured line of each element, which no shift depends on: O 1s at 539.9 eV in H2O gas (as given by Ozaki et al., 2016); C 1s at 290.84 eV in CH4 gas (as given by Wang and Chong, 2025); Pt 4f7/2 at 71.07 eV from the Fermi level in platinum (as given by NIST Technical Note 1289).", "known_errors": "Our lab check was on faces of metals, clean and with atoms or small molecules. r²SCAN missed 19 measured shifts of the substrate's own top atoms by 0.07 eV on average, or 20% of their mean size (RPBE by 0.06 eV and PBEsol by 0.06 eV), and by 0.1 at most, and had the right sign in 15 of the 15 of 0.2 eV or more. It missed 34 binding energies by 0.20 eV on average, or 0.05% (RPBE by 0.26 eV and PBEsol by 0.27 eV), and by 0.7 at most. In a change of those from one species or surface to another it missed by 0.29 eV, or 23% of the changes' mean size. That met our own marks. On the molecules by which we chose the PAW files, r²SCAN's shifts differed on average from those of all-electron PySCF, whose whole core relaxes, by 0.03 eV for O (2%; 8 molecules; 0.05 eV in the final-state part alone), 0.05 eV for C (1%; 10 molecules; 0.03 eV in the final-state part alone) and 0.03 eV for Pt (2%; 3 molecules; 0.05 eV in the final-state part alone). In tests on Al, Cu or Ru, a line moved by 0.02 eV on average and 0.07 at most with the holes twice as far apart, at the same coverage (6 holes, in PBEsol); by 0.01 eV on average and 0.02 at most with a finer k-mesh (6 holes, in PBEsol); by 0.04 eV on average and 0.14 at most with a cutoff of 600 eV and exact projectors (6 holes, in r²SCAN). At the top of a tall species the holes' distance moved one by 0.11 eV. No thicker slab of a metal was tested. No shift of a surface species from a free molecule was checked against measurements, and such a one also has the error of the face's vacuum level. The lines are for this coverage, and include the field of the species in the other cells. In three PBEsol tests outside metals, a quarter of the coverage moved a line by 0.14 to 0.37 eV, or 14 to 27% of the species' change to the vacuum level. A line also depends on its structure: bonds 0.02 Å shorter moved one molecule's Hf 4f by 0.22 eV.", "substrate": {"about": "Its own lines are of a hole in a supercell of 64 atoms of the bulk crystal, at the slab's calculated lattice. The scales' crystals have lattices of their own, so even a pure metal's line can differ a little from the one that sets its scale.", "binding_energy_eV": {"Pt 4f7/2": {"r²SCAN": 71.06, "RPBE": 71.06, "PBEsol": 71.06}}, "clean_face's_work_function_eV": {"r²SCAN": 5.79, "RPBE": 5.53, "PBEsol": 5.84}, "work_function_with_the_species_in_r²SCAN_eV": 4.81}, "lines": [{"line": "O 1s", "atom": "O1", "which_is": "O in iPrOH, bonded to H and C, and to Pt of the surface", "atoms_like_it_with_itself": 1, "bond_lengths_ang": {"H": [0.97], "C": [1.47], "surface Pt": [2.26]}, "height_over_the_clean_face's_outermost_heavy_atom_ang": 2.3, "binding_energy_eV": {"r²SCAN": 532.11, "RPBE": 532.16, "PBEsol": 532.15}, "shifts": [{"from": "free iPrOH's O bonded to H and C", "eV": {"r²SCAN": -0.6, "RPBE": -0.77, "PBEsol": -0.57}, "initial-state_part_in_r²SCAN_eV": 2.74, "final-state_part_in_r²SCAN_eV": -3.34}], "in_r²SCAN": {"bader_charge_without_and_with_the_hole_e": [-1.12, -0.81], "species'_gain_of_bader_electrons_with_the_hole": 0.38, "correction_for_the_hole's_images_already_included_eV": -0.05}}, {"line": "C 1s", "atom": "C2", "which_is": "C in iPrOH, bonded to H, O and 2 C", "atoms_like_it_with_itself": 1, "bond_lengths_ang": {"H": [1.11], "O": [1.47], "C": [1.51, 1.51]}, "height_over_the_clean_face's_outermost_heavy_atom_ang": 3.0, "binding_energy_eV": {"r²SCAN": 285.69, "RPBE": 285.7, "PBEsol": 285.67}, "shifts": [{"from": "free iPrOH's C bonded to H, O and 2 C", "eV": {"r²SCAN": -0.77, "RPBE": -0.93, "PBEsol": -0.8}, "initial-state_part_in_r²SCAN_eV": 1.59, "final-state_part_in_r²SCAN_eV": -2.36}], "in_r²SCAN": {"bader_charge_without_and_with_the_hole_e": [0.43, -0.63], "species'_gain_of_bader_electrons_with_the_hole": 0.36, "correction_for_the_hole's_images_already_included_eV": -0.11}}, {"line": "C 1s", "atom": "C3", "which_is": "C in iPrOH, bonded to 3 H and C", "atoms_like_it_with_itself": 2, "bond_lengths_ang": {"H": [1.09, 1.09, 1.1], "C": [1.51]}, "height_over_the_clean_face's_outermost_heavy_atom_ang": 3.4, "binding_energy_eV": {"r²SCAN": 284.07, "RPBE": 284.16, "PBEsol": 284.02}, "shifts": [{"from": "free iPrOH's C bonded to 3 H and C", "eV": {"r²SCAN": -0.7, "RPBE": -0.84, "PBEsol": -0.73}, "initial-state_part_in_r²SCAN_eV": 1.32, "final-state_part_in_r²SCAN_eV": -2.02}], "in_r²SCAN": {"bader_charge_without_and_with_the_hole_e": [0.03, -1.12], "species'_gain_of_bader_electrons_with_the_hole": 0.28, "range_of_the_like_atoms'_initial-state_shifts_from_this_one_eV": [0.0, 0.28], "correction_for_the_hole's_images_already_included_eV": -0.17}}, {"line": "Pt 4f7/2", "atom": "Pt4", "which_is": "surface Pt bonded to 9 Pt, and to O of the species", "atoms_like_it_with_itself": 1, "bond_lengths_ang": {"Pt": "2.78 to 2.83", "species O": [2.26]}, "height_over_the_clean_face's_outermost_heavy_atom_ang": 0.0, "binding_energy_eV": {"r²SCAN": 70.99, "RPBE": 70.95, "PBEsol": 70.97}, "shifts": [{"from": "the substrate's own line", "eV": {"r²SCAN": -0.08, "RPBE": -0.12, "PBEsol": -0.1}, "initial-state_part_in_r²SCAN_eV": -0.05, "final-state_part_in_r²SCAN_eV": -0.03}], "in_r²SCAN": {"bader_charge_without_and_with_the_hole_e": [0.11, 0.13], "correction_for_the_hole's_images_already_included_eV": 0.0}}], "agreement_of_the_functionals": {"shifts_whose_sign_they_agree_on": 3, "shifts_whose_sign_they_disagree_on": 0, "other_shifts_within_0.1_eV_of_zero_in_one_or_more": 1, "their_mean_span": "0.13 eV, or 25% of the shifts' mean size"}, "clean_face's_top_atoms'_binding_energies_in_r²SCAN_eV": ["Pt bonded to 9 Pt, 0.0 Å deep: 70.72", "Pt bonded to 12 Pt, 2.3 Å deep: 71.01"], "structure": {"about": "In Å, with z along the outward normal. The atoms with lines are numbered, and the rest of the species and the slab's nearest atoms follow.", "cell_ang": [[11.102, 0.0, 0.0], [-5.551, 9.615, 0.0], [0.0, 0.0, 22.0]], "atoms": ["O1 0.00 0.00 0.00", "C2 0.35 -1.22 0.74", "C3 -0.94 -1.89 1.11", "Pt4 -0.21 -0.10 -2.25", "C 1.22 -0.83 1.91", "H -1.53 -1.26 1.78", "H -1.54 -2.09 0.21", "H -0.74 -2.85 1.59", "H 0.93 -1.86 0.05", "H 2.14 -0.34 1.58", "H 0.68 -0.15 2.58", "H 1.50 -1.72 2.47", "H 0.76 0.60 0.02", "Pt 1.21 -2.52 -2.30", "Pt -1.60 -2.52 -2.30", "Pt -1.56 0.70 -4.55", "Pt -3.00 -0.10 -2.29", "Pt -1.59 2.33 -2.29", "Pt -0.18 -1.69 -4.55", "Pt 1.21 2.32 -2.29", "Pt 2.61 -0.10 -2.30", "Pt 1.20 0.71 -4.56"]}, "run_times": ["the ground state of a slab in VASP, in PBEsol and then RPBE and then r²SCAN (76 atoms): 2,097 s on 16 vCPUs (AMD EPYC).", "a core hole of a slab in VASP, in PBEsol and then RPBE and then r²SCAN, 4 runs (76 atoms): 1,520 to 2,177 s each on 16 vCPUs (Intel Xeon)."]}